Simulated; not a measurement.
{"formula": "Ga2AlTe3", "space_group": "C2/m", "property": "lattice thermal conductivity", "of": {"temperature_K": 300}, "method": {"name": "the phonons' Boltzmann equation with three-phonon, four-phonon and isotope scattering, and wave-like tunnelling between branches, on forces from r²SCAN+rVV10", "program": "The DFT code, phono3py 4.13 and FourPhonon 1.3, with our own scripts for the force constants", "known_error": "In our test of r²SCAN+rVV10 near 300 K on 14 crystals of layers or chains, and none of molecules, it was typically a factor of 1.4 from the measured value, and mostly too high."}, "notes": ["Ga and Al are ordered here on sites with like surroundings, over which a real sample may mix them at random. The conductivity is the ordered model's. Scattering by disorder is left out, so the disordered alloy's may be several times lower, above all where it mixes unlike masses.", "The conductivity is a mean over directions, for the perfect lattice as it is at 0 K, whether or not that survives to this temperature.", "The force constants were fitted to the forces in 118 randomly displaced supercells, with Born charges found by perturbation theory with r²SCAN.", "Across weak bonds the value is the least sure: in three layered crystals, other random supercells moved it by 11 to 24%, and the ratio of the best direction to the worst by up to 37%.", "The strongest bonds set the cubic forces' share, which says little of a loosely held atom.", "The carriers' medians are weighted by the heat that each mode carries, and that of the free path needn't be the product of the other two. These medians follow whichever modes still carry the heat, so more scattering can raise them.", "The carriers' speed along a direction is only its part that way, and the figures that name no direction are of the mean.", "Branches are counted from the lowest at each wavevector.", "The phonons' mesh has 714 wavevectors, and a listed mode's share of the heat is that of all its equivalent wavevectors together. The modes nearest Γ also stand for the longer waves that the mesh misses, so their shares, and those of the lowest frequencies, depend on the mesh.", "Tunnelling between branches is in the conductivity, and is left out of the shares of the heat and of the medians.", "The grains' walls are taken to scatter every phonon. The values by axis within one grain include tunnelling.", "An element's sites are numbered in the order in which the structure lists them.", "Wavevectors q are in the reciprocal axes of the conventional cell.", "The values leave out spin–orbit coupling.", "The remaining notes are on the crystal's structure and ground state.", "The gap in r²SCAN+rVV10 is typically 20 to 30% too narrow, by our tests."], "values": {"conductivity_W_per_m_K": 5.3, "conductivity_by_axis_W_per_m_K": {"a": 2.0, "b": 10, "c": 2.5}, "principal_conductivities_W_per_m_K": [0.97, 4.5, 10], "isotopically_pure_conductivity_W_per_m_K": 5.5, "conductivity_in_100_nm_grains_W_per_m_K": 3.0, "conductivity_by_axis_within_one_100_nm_grain_W_per_m_K": {"a": 1.0, "b": 6.0, "c": 1.4}, "frequency_below_which_heat_is_carried_in_100_nm_grains_cm-1": {"50%": 45, "90%": 84}, "percent_of_heat_by_the_lowest_three_branches_in_100_nm_grains": 47, "lattice_thermal_diffusivity_mm2_per_s": 4.2, "isochoric_heat_capacity_MJ_per_m3_K": 1.27, "heat_carriers": {"median_free_path_nm": 60, "median_speed_km_per_s": 1.5, "median_lifetime_ps": 35, "percent_of_heat_capacity_that_carries_half_the_heat": 2.1}, "heat_carriers_along_the_best_direction": {"median_speed_km_per_s": 1.4, "median_lifetime_ps": 30, "percent_of_heat_capacity_that_carries_half_the_heat": 2.0}, "heat_carriers_along_the_worst_direction": {"median_speed_km_per_s": 0.66, "median_lifetime_ps": 52, "percent_of_heat_capacity_that_carries_half_the_heat": 0.44}, "frequency_below_which_heat_is_carried_cm-1": {"50%": 36, "90%": 77}, "percent_of_heat_by_frequency_cm-1": {"0 to 10": 4, "10 to 20": 18, "20 to 30": 20, "30 to 40": 15, "40 to 50": 15, "50 to 60": 7, "60 to 70": 7, "70 to 80": 5, "80 to 90": 4, "over 90": 5}, "percent_of_heat_by_branch": {"1": 15, "2": 24, "3": 23, "4": 8, "5": 6, "6": 3, "7 to 36": 20}, "modes_that_carry_the_most_heat": [{"branch": 3, "at": "q = (0, 1/17, 1/7)", "equivalent_wavevectors": 4, "frequency_cm-1": 22, "speed_km_per_s": 3.4, "lifetime_ps": 160, "percent_of_heat": 3.7}, {"branch": 3, "at": "q = (0, 1/17, 0)", "equivalent_wavevectors": 2, "frequency_cm-1": 18, "speed_km_per_s": 3.7, "lifetime_ps": 220, "percent_of_heat": 3.2}, {"branch": 2, "at": "q = (0, 0, 1/7)", "equivalent_wavevectors": 2, "frequency_cm-1": 7, "speed_km_per_s": 1.9, "lifetime_ps": 740, "percent_of_heat": 2.7}, {"branch": 2, "at": "q = (1/3, 1/17, 0)", "equivalent_wavevectors": 4, "frequency_cm-1": 15, "speed_km_per_s": 1.9, "lifetime_ps": 220, "percent_of_heat": 1.8}, {"branch": 3, "at": "q = (0, 0, 1/7)", "equivalent_wavevectors": 2, "frequency_cm-1": 16, "speed_km_per_s": 3.4, "lifetime_ps": 140, "percent_of_heat": 1.6}, {"branch": 3, "at": "q = (1/3, 1/17, −1/7)", "equivalent_wavevectors": 4, "frequency_cm-1": 22, "speed_km_per_s": 3.2, "lifetime_ps": 62, "percent_of_heat": 1.4}, {"branch": 3, "at": "q = (1/3, 0, 0)", "equivalent_wavevectors": 2, "frequency_cm-1": 18, "speed_km_per_s": 2.8, "lifetime_ps": 120, "percent_of_heat": 1.4}, {"branch": 3, "at": "q = (1/3, 1/17, 0)", "equivalent_wavevectors": 4, "frequency_cm-1": 26, "speed_km_per_s": 3.2, "lifetime_ps": 52, "percent_of_heat": 1.2}], "heat_capacity_weighted_anharmonic_linewidth_percent_of_frequency": 0.87, "cubic_forces_at_classical_thermal_displacements_percent_of_harmonic": 18, "four_phonon_percent_of_heat_carrying_phonons_scattering": 8, "tunnelling_percent_of_conductivity": 1}, "structure": {"cell": {"a": 17.776, "b": 4.091, "c": 10.638, "beta": 106.62}, "sites": [["Ga", "4i", 0.0625, 0, 0.0847], ["Ga", "4i", 0.3576, 0, 0.5861], ["Al", "4i", 0.2568, 0, 0.7044], ["Te", "4i", 0.0433, 0, 0.3246], ["Te", "4i", 0.342, 0, 0.3282], ["Te", "4i", 0.3471, 0, 0.9498]], "relaxed_in": "r²SCAN+rVV10", "starting_structure": "a calculated one, made by putting other elements into a structure from the Materials Project or the Crystallography Open Database and relaxing it with the learned potential PET-OMat"}, "ground_state": {"method": "r²SCAN+rVV10", "program": "dft", "energy_above_hull_meV_per_atom": 0, "magnetic_order": "none"}, "notes_on_the_results": {"notes": ["The direction of the lowest principal value lies 32° from a.", "The conductivity would be 11% higher without four-phonon scattering, and 10% lower in the relaxation-time approximation.", "Our own correction for the longest sound waves, which phono3py's mesh samples poorly, gives 9% of the conductivity.", "By the fitted force constants, the lowest optical mode at Γ is 42 cm⁻¹, moving the atoms mostly along a, with 73% of its kinetic energy on Te (36% on Te1 and 22% on Te2) and 22% on Ga (15% on Ga2); and the lowest mode of the waves that double the cell, at q = (0, 0, 1/2), is 9 cm⁻¹, with 73% of its kinetic energy on Te (38% on Te3 and 21% on Te1) and 25% on Ga (22% on Ga1). Under 40 cm⁻¹ the fit can be off by tens of cm⁻¹, and can hide a weak instability. A mode can be low because its atoms are heavy, so these shares needn't show which atom is held most loosely.", "A separate calculation of its harmonic spectrum, by frozen waves, found no imaginary mode at its own wavevectors."]}, "run_times": {"this_property": ["Drawing of randomly displaced supercells: 1 s on 4 vCPUs (AMD EPYC).", "r²SCAN+rVV10 single point, 122 runs: from 10 s (48 atoms, 4 k-points) to 50 s (60 atoms, 18 k-points) on 16 vCPUs (AMD EPYC), summing to 33 min.", "r²SCAN DFPT permittivity and Born charges with their ground state (12 atoms, 60 k-points, further k-points of its own for the field's response): 7.9 min on 4 vCPUs (Intel Xeon Platinum 8124M).", "phono3py and FourPhonon, phonon Boltzmann transport with three-phonon scattering and randomly sampled four-phonon processes, after a fit of force constants to given forces (12 atoms, 714 three-phonon q-points): 6.7 min on 16 vCPUs (AMD EPYC).", "Together these used 11 vCPU-hours."]}}